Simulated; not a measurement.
{"material": "FeSn with Au on 6 of 12 Fe sites and Al on 5 of 12 Sn sites", "family": "alloyed compounds of solder joints and wire bonds", "design": {"compound": "FeSn", "pad_additive": "Au", "pad_percent": 50, "solder_additive": "Al", "solder_percent": 40}, "formula": "Fe6Au6Sn7Al5", "started_from": "a measured structure of the plain compound (Physica B and C (Netherland) 138, 55, 1986; Crystallography Open Database 1523159)", "space_group_of_that_start": "P6/mmm", "method": "r²SCAN, at 0 K, with the cell and atoms relaxed and without spin–orbit coupling", "check_against_measurements": {"summary": "For plain compounds the change of volume passed its check against diffraction, where differences between two missed by 1.6 percentage points (root mean square, 106 crystals), or 2.1 for those of Fe and Co (19). So did an additive's effect on it in alloys without Fe or Co, missing by 0.8 in 10 series. The heat was compared with calorimetry on 52 crystals, and on 11 additions, whose effects it missed by 3.7 kJ for each mole of atoms, against a bar of 2.5, and the energy above rivals is unchecked.", "properties": {"change of volume": {"bar": "missed, with an error in an additive's effect of 1.01 percentage points in alloys with Fe or Co, the only ones that missed, against a bar of 1 and 1.7 for predicting no change", "least_change_taken_as_resolved": "2.2 percentage points"}, "heat of reaction": {"bar": "missed, with an error in a change of 11 kJ for each mole of atoms, against a bar of 8 and 27 for predicting no change", "least_change_taken_as_resolved": "11.1 kJ/mol of atoms"}}}, "warnings": "The compound is in the lowest of the ordered structures that were tried, which isn't always the one that is known, and it may form only when hot or under pressure. Most measured compounds of Cu, Ni, Fe and Co give out more heat than is calculated, so a positive heat needn't mean that one doesn't form. The rivals are the elements and a list of binary compounds, calculated in the same way, with no solid solutions or ternary compounds. Phonons aren't tested.", "volume_change_on_forming_from_the_solid_elements_percent": 2.56, "heat_of_formation_kJ_per_mole_of_atoms": -5.22, "energy_above_its_rivals_kJ_per_mole_of_atoms": 16.59, "rivals_lowest_mixture_by_shares_of_the_atoms": {"Fe": 0.25, "AuAl2": 0.312, "AuSn2": 0.438}, "largest_move_of_an_atom_on_relaxing_angstrom": 0.87, "largest_strain_of_the_cells_shape_percent": 1.7, "passes_the_test_of_stability": false, "test_of_stability": "On relaxing, no atom moves by over 0.6 Å and the cell's shape strains by at most 12%. The crystal also lies at most 5 kJ for each mole of atoms above its rivals, or, if the compound without additives already lies above its own rivals, at most 5 kJ more than that.", "volume_cubic_angstrom_per_atom": 19.159, "density_g_per_cm3": 8.966, "structure_before_relaxing": {"cell_angstrom": [[6.9573, 0.0, 0.0], [-0.8744, 6.9021, 0.0], [-3.1808, -3.3282, 9.1452]], "symbols": ["Au", "Au", "Au", "Al", "Al", "Al", "Fe", "Au", "Fe", "Sn", "Al", "Al", "Fe", "Fe", "Fe", "Sn", "Sn", "Sn", "Au", "Au", "Fe", "Sn", "Sn", "Sn"], "fractional_positions": [[0.75, 0.625, 0.875], [0.75, 0.375, 0.625], [0.5, 0.0, 0.5], [0.5, 0.25, 0.75], [0.41667, 0.29167, 0.375], [0.58333, 0.70833, 0.625], [0.25, 0.875, 0.625], [0.25, 0.625, 0.375], [-0.0, 0.25, 0.25], [-0.0, 0.5, 0.5], [0.91667, 0.54167, 0.125], [0.08333, 0.95833, 0.375], [0.25, 0.375, 0.125], [0.25, 0.125, 0.875], [0.0, 0.75, 0.75], [0.0, 0.0, 0.0], [0.91667, 0.04167, 0.625], [0.08333, 0.45833, 0.875], [0.75, 0.125, 0.375], [0.75, 0.875, 0.125], [0.5, 0.5, -0.0], [0.5, 0.75, 0.25], [0.41667, 0.79167, 0.875], [0.58333, 0.20833, 0.125]]}, "structure_after_relaxing": {"cell_angstrom": [[7.0331, 0.0138, -0.0375], [-0.8722, 7.0483, 0.1026], [-3.2684, -3.2762, 9.2455]], "symbols": ["Au", "Au", "Au", "Al", "Al", "Al", "Fe", "Au", "Fe", "Sn", "Al", "Al", "Fe", "Fe", "Fe", "Sn", "Sn", "Sn", "Au", "Au", "Fe", "Sn", "Sn", "Sn"], "fractional_positions": [[0.74557, 0.58759, 0.86937], [0.68506, 0.44583, 0.57682], [0.49138, 0.04537, 0.52706], [0.48627, 0.248, 0.76443], [0.38198, 0.27463, 0.35146], [0.58508, 0.7659, 0.64547], [0.24795, 0.88156, 0.63926], [0.26192, 0.63566, 0.36964], [0.00894, 0.24165, 0.24525], [0.02806, 0.50332, 0.50216], [0.91583, 0.49267, 0.1141], [0.0991, 0.98792, 0.39811], [0.24506, 0.36114, 0.11761], [0.25567, 0.1224, 0.87768], [0.01646, 0.75722, 0.75013], [0.08031, -0.03258, 0.04119], [0.92068, 0.03238, 0.62976], [0.08451, 0.43685, 0.85964], [0.75006, 0.1207, 0.37481], [0.79769, 0.8178, 0.15873], [0.48391, 0.48248, -0.00256], [0.40052, 0.77228, 0.1882], [0.42949, 0.79682, 0.87762], [0.59835, 0.22245, 0.12397]]}, "additives_sites": "One ordered arrangement, the lowest that the learned potential PET-MAD found on relaxing candidates. It also gave the starting volume.", "moments_from_a_parallel_start_bohr_magnetons": [-0.01, -0.01, 0.0, -0.07, -0.05, -0.04, 2.56, -0.0, 2.42, -0.06, -0.06, -0.04, 2.64, 2.71, 2.69, -0.05, -0.02, -0.04, -0.0, -0.01, 2.56, -0.03, -0.03, -0.04], "run_times": ["search of arrangements with the learned potential PET-MAD (24 atoms): 211 s on 16 vCPUs (Intel Xeon).", "r²SCAN relaxation of the cell, 2 runs (24 atoms): 3,479 to 4,916 s each on 16 vCPUs (AMD EPYC).", "r²SCAN relaxation of the cell, 5 runs (24 atoms): 2,166 to 5,143 s each on 60 vCPUs (AMD EPYC, Intel Xeon)."]}